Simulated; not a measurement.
{"formula": "C5H9N3S", "space_group": "P-1", "property": "spin–orbit splittings at the band edges", "method": {"name": "r²SCAN with spin–orbit coupling", "program": "dft", "known_error": "In our tests on 11 semiconductors with no atom heavier than tellurium, r²SCAN's split-off energies were typically 5% under the measured ones (in Carrier and Wei, arXiv:cond-mat/0403409), while its gaps are usually too narrow, and its spin splittings have had only one test against measurement (Sakano et al., arXiv:1205.3005)."}, "notes": ["The bands, and so the gap, were made self-consistent with spin–orbit coupling, with no atom moved.", "The crystal has an inversion, which with time reversal keeps every level twofold, so no band's spins are split.", "Coordinates of k are in the reciprocal axes of the conventional cell.", "The remaining notes are on the crystal's structure and ground state.", "In a crystal of molecules, the gap in r²SCAN+rVV10 was typically 35 to 45% narrower than by G₀W₀ in our tests."], "values": {"r²SCAN_gap_without_the_coupling_eV": 2.74, "r²SCAN_gap_with_the_coupling_eV": 2.74, "valence_top_at": "near k = (−0.42, 0.5, 0.25)", "conduction_bottom_at": "near k = (0.25, 0.04, −0.42)", "valence_spin_splitting_meV": 0, "valence_spin_splitting_coefficient_α_eV_Å": 0, "conduction_spin_splitting_meV": 0, "conduction_spin_splitting_coefficient_α_eV_Å": 0}, "structure": {"cell": {"a": 5.831, "b": 7.729, "c": 8.888, "alpha": 107.53, "beta": 100.43, "gamma": 106.05}, "sites": [["C", "2i", 0.0025, 0.4197, 0.2826], ["C", "2i", 0.0974, 0.2537, 0.8975], ["C", "2i", 0.1442, 0.2251, 0.422], ["C", "2i", 0.1923, 0.3592, 0.3534], ["C", "2i", 0.3321, 0.1551, 0.4953], ["H", "2i", 0.0468, 0.8391, 0.5775], ["H", "2i", 0.1744, 0.9492, 0.0681], ["H", "2i", 0.1903, 0.6536, 0.7225], ["H", "2i", 0.2714, 0.7891, 0.1449], ["H", "2i", 0.2742, -0.0025, 0.4365], ["H", "2i", 0.3172, 0.4893, 0.8661], ["H", "2i", 0.3526, 0.1872, 0.627], ["H", "2i", 0.3796, 0.426, 0.3486], ["H", "2i", 0.5146, 0.2203, 0.4814], ["N", "2i", 0.058, 0.5564, 0.226], ["N", "2i", 0.135, 0.8391, 0.1107], ["N", "2i", 0.1371, 0.3988, 0.8393], ["S", "2i", 0.3434, 0.1954, 0.971]], "relaxed_in": "r²SCAN+rVV10", "starting_structure": "a measured one from the Crystallography Open Database"}, "ground_state": {"method": "r²SCAN+rVV10", "program": "dft", "energy_above_hull_meV_per_atom": 208, "magnetic_order": "none"}, "notes_on_the_results": {"notes": ["Without the coupling, neither edge is a threefold level that lies clear of the other bands, so no split-off energy is given.", "The remaining notes are on the crystal's structure and ground state.", "Its volume ends 8% smaller than in the measured structure from which it began. The calculation leaves out thermal and zero-point expansion.", "Another structure of this formula, a measured one (COD 2201354) in space group P2_1/c, made of separate C₅H₉N₃S molecules whose atoms are bonded differently, lies 31 meV per atom below the crystal."]}, "run_times": {"this_property": ["r²SCAN single point, 2 runs (36 atoms): 6 s (36 k-points) and 13 s (128 k-points) on 16 vCPUs (AMD EPYC).", "r²SCAN single point with band energies, 3 runs (36 atoms, 36 k-points): from 9 s (bands at 44 k-points) to 11 s (bands at 152 k-points) on 16 vCPUs (AMD EPYC), summing to 29 s.", "r²SCAN+SOC single point with band energies (36 atoms, 36 k-points, with a search for the band edges over many further k-points): 17 s on 16 vCPUs (AMD EPYC).", "Together these used 17 vCPU-minutes."]}}